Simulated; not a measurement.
{"formula": "C7H16AgN3O4", "space_group": "P-1", "property": "band gap", "method": {"name": "HSE06, without phonons or spin–orbit coupling, but for the values that name the coupling", "program": "dft", "known_error": "In our tests on crystals of molecules or rare-gas atoms, HSE06's gap was 2 to 4.6 eV narrower than our G₀W₀'s and 3.8 narrower than one measured band gap, though 0.3 above one edge of absorption."}, "notes": ["The nitrate ion also absorbs light near 4.1 eV, by an excitation within the ion, which a band gap leaves out (in water at 303 nm: Holliman et al., 2017, Sci. Rep. 7, 11105).", "Coordinates of k are in the reciprocal axes of the conventional cell."], "values": {"band_gap_eV": 5.24, "gap_type": "direct", "valence_top_at": "zone-boundary point k = (0.5, 0, 0)", "conduction_bottom_at": "zone-boundary point k = (0.5, 0, 0)", "least_direct_gap_eV": 5.24, "band_gap_with_spin_orbit_eV": 5.23}, "structure": {"cell": {"a": 7.242, "b": 8.474, "c": 8.77, "alpha": 110.83, "beta": 99.31, "gamma": 92.28}, "sites": [["Ag", "2i", 0.2491, 0.457, 0.2173], ["C", "2i", 0.0127, 0.2518, 0.8138], ["C", "2i", 0.0401, 0.7609, 0.3658], ["C", "2i", 0.1018, 0.3466, 0.5917], ["C", "2i", 0.2136, 0.211, 0.852], ["C", "2i", 0.3053, 0.3167, 0.6408], ["C", "2i", 0.3339, 0.1217, 0.3746], ["C", "2i", 0.3494, 0.3328, 0.821], ["O", "2i", 0.0797, 0.8293, 0.8322], ["O", "2i", 0.3297, 0.7225, 0.7473], ["O", "2i", 0.3388, 0.8623, 0.0096], ["O", "2i", 0.351, 0.1519, 0.5464], ["N", "2i", 0.2284, 0.7023, 0.3961], ["N", "2i", 0.2488, 0.8049, 0.8633], ["N", "2i", 0.2614, 0.2208, 0.0258], ["H", "2i", 0.0036, 0.3835, 0.8956], ["H", "2i", 0.047, 0.894, 0.4482], ["H", "2i", 0.0863, 0.8292, 0.1571], ["H", "2i", 0.0675, 0.3262, 0.4595], ["H", "2i", 0.0897, 0.481, 0.6602], ["H", "2i", 0.1721, 0.1333, 0.0406], ["H", "2i", 0.1868, 0.0958, 0.3112], ["H", "2i", 0.2264, 0.0812, 0.7698], ["H", "2i", 0.2544, 0.7038, 0.5153], ["H", "2i", 0.331, 0.7866, 0.3927], ["H", "2i", 0.3362, 0.4636, 0.9006], ["H", "2i", 0.3945, 0.1861, 0.0445], ["H", "2i", 0.4097, 0.013, 0.3211], ["H", "2i", 0.3968, 0.4123, 0.6213], ["H", "2i", 0.3986, 0.2313, 0.356], ["H", "2i", 0.4943, 0.3065, 0.8526]], "relaxed_in": "r²SCAN+rVV10", "starting_structure": "a measured one from the Crystallography Open Database"}, "ground_state": {"method": "r²SCAN+rVV10", "program": "dft", "energy_above_hull_meV_per_atom": 281, "band_gap_eV": 3.95, "magnetic_order": "none"}, "notes_on_the_results": {"notes": ["The conduction bands are as low at the zone-boundary point k = (0, 0, 0.5), to within 0.01 eV.", "The gap with spin–orbit coupling is HSE06's, less the 0.01 eV that the coupling takes from the gap in r²SCAN on this structure.", "The remaining notes are on the crystal's structure and ground state.", "Its volume ends 6% smaller than in the measured structure from which it began. The calculation leaves out thermal and zero-point expansion."]}, "run_times": {"this_property": ["HSE06 single point with band energies (62 atoms, 12 k-points, bands at 8 k-points): 32 s on 16 vCPUs (AMD EPYC).", "r²SCAN single point, 2 runs (62 atoms): 7 s (24 k-points) and 18 s (96 k-points) on 16 vCPUs (AMD EPYC).", "r²SCAN single point with band energies, 2 runs (62 atoms, 24 k-points): 15 s (bands at 45 k-points) and 20 s (bands at 93 k-points) on 16 vCPUs (AMD EPYC).", "r²SCAN+SOC single point with band energies (62 atoms, 24 k-points, with a search for the band edges over many further k-points): 20 s on 16 vCPUs (AMD EPYC).", "Together these used 30 vCPU-minutes.", "Of these, the runs added for a study of the band edges with spin–orbit coupling (methods run: r²SCAN, r²SCAN+SOC) used 21 vCPU-minutes.", "A calculation may also rest on runs that weren't added for it."]}}